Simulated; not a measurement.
{"material": "amorphous Al₉₃Si₇ oxide", "nominal_atomic_percent": {"Al": 36.69, "O": 60.55, "Si": 2.76}, "how_its_cells_were_made": "The learned potential PET-MAD-S 1.6 cooled 6 melts of about 99 atoms (starting temperature 3100 to 3400 K) at 69 to 75 K/ps, with its pressure corrected to DFT's, to 45% of their starting temperature, and then to 300 K in a few ps. VASP, in r²SCAN+rVV10 without spin, then relaxed each glass's atoms and volume at 0 K. Springs kept the hot anions from pairing. So fast a quench leaves more disorder than a real glass has, and the composition may really crystallise or unmix.", "cell": "Number 1 of 6. One cell's values scatter about the glass's.", "atoms_in_the_cell": {"Al": 36, "O": 60, "Si": 3}, "structure": {"method": "A learned potential's quench, last relaxed in r²SCAN+rVV10 by our DFT code.", "cubic_cell_side_angstrom": 10.124, "positions_angstrom": {"Al": [[8.3, 0.24, 2.29], [2.48, 10.11, 1.21], [0.5, 8.14, 1.66], [6.67, 3.96, 7.3], [3.12, 5.06, 4.74], [9.46, 3.32, 7.38], [1.49, 7.87, 9.02], [8.15, 9.02, 8.18], [6.21, 7.45, 9.09], [6.05, 7.27, 2.6], [3.77, 8.35, 4.46], [0.23, 9.17, 6.47], [9.89, 0.75, 0.02], [1.76, 0.17, 3.8], [5.88, 5.45, 5.22], [8.59, 3.55, 1.57], [8.63, 2.97, 4.16], [5.66, 3.47, 2.84], [2.32, 0.46, 8.33], [5.55, 10.08, 0.52], [1.02, 6.94, 4.47], [8.25, 6.41, 0.37], [1.0, 5.33, 0.46], [3.92, 7.26, 0.37], [5.0, 0.25, 3.11], [1.24, 5.21, 7.25], [8.68, 6.32, 6.65], [5.21, 9.76, 6.87], [4.87, 2.44, 5.36], [1.39, 2.92, 2.71], [3.66, 5.13, 2.13], [7.62, 1.95, 9.56], [5.82, 4.3, 10.08], [3.78, 6.95, 7.2], [4.65, 1.88, 8.47], [8.48, 7.13, 3.62]], "O": [[6.75, 6.57, 4.15], [5.14, 8.57, 3.34], [5.98, 1.24, 9.53], [8.54, 0.4, 9.02], [2.01, 0.97, 6.69], [1.08, 8.81, 4.97], [0.41, 7.13, 0.12], [9.61, 5.18, 7.59], [5.33, 3.64, 8.5], [4.53, 6.83, 8.77], [0.15, 2.41, 8.94], [6.37, 10.01, 5.35], [2.43, 4.3, 3.18], [6.68, 5.8, 9.8], [1.43, 3.47, 0.9], [3.25, 3.18, 5.51], [8.3, 1.22, 3.87], [2.07, 6.79, 7.74], [8.8, 1.73, 1.06], [3.48, 10.12, 4.23], [4.79, 4.78, 3.76], [7.98, 7.78, 9.43], [9.33, 5.01, 0.75], [6.04, 3.69, 5.68], [1.81, 8.99, 2.44], [5.19, 1.98, 3.67], [2.62, 5.94, 0.91], [1.58, 4.64, 8.96], [1.56, 5.56, 5.54], [8.31, 8.97, 3.77], [4.8, 6.44, 1.72], [2.92, 2.31, 8.87], [4.15, 0.38, 1.48], [8.93, 0.08, 6.2], [2.86, 6.9, 4.02], [4.04, 0.06, 8.4], [4.29, 5.74, 6.04], [4.76, 3.87, 1.34], [6.42, 8.8, 7.81], [7.4, 3.69, 3.02], [5.07, 1.47, 6.78], [5.48, 8.36, 0.34], [9.2, 7.95, 7.19], [1.1, 9.24, 8.02], [6.58, 0.22, 1.96], [9.56, 9.52, 1.3], [4.15, 8.41, 6.23], [1.5, 0.59, 9.98], [2.68, 8.49, 0.05], [9.82, 3.38, 2.91], [0.09, 6.99, 2.89], [1.08, 3.4, 6.8], [7.72, 7.06, 1.95], [9.34, 6.57, 5.06], [7.86, 2.95, 8.1], [7.01, 5.69, 6.78], [1.18, 1.85, 4.5], [1.82, 1.26, 2.32], [7.19, 3.36, 0.47], [8.76, 3.34, 5.78]], "Si": [[1.88, 2.34, 5.88], [1.59, 3.06, 9.45], [7.91, 10.1, 4.94]]}}, "density": {"method": "The volume that VASP's r²SCAN+rVV10 gave after the learned potential's quench.", "known_error": "It was 4% from the measured density (root mean square) in 45 oxide glasses and dense films.", "g_per_cm3": 3.23}, "thermal_conductivity": {"method": "Calculated by the harmonic theory of Allen and Feldman, in r²SCAN+rVV10 without spin, by our plane-wave PAW DFT code. That relaxed the cell's atoms again at its volume, to 0.003 eV/Å, and found its force constants by perturbation theory, at 500 eV and Γ. They were interpolated to 4×4×4 wavevectors, with the long-ranged forces of the Born charges. A mode's diffusivity sums its couplings to the others by the heat flux, and we gave that sum's delta function a Gaussian's standard deviation of 1.6 meV, which is four spacings of the lower half of the modes. The modes have Bose–Einstein statistics, and the structure is frozen at every temperature. Anharmonicity, the long free paths of sound waves, any electrons' heat and a film's interfaces are left out.", "known_error": "It usually reads low, and it failed its check on films. For about 55 bulk oxide glasses at room temperature, it gave a median 0.8 of the measured value, and 0.65 to 1.1 for eight in ten. About a quarter of those were measured as diffusivities, which we multiplied by our own heat capacities. For 19 oxide and nitride films the median was 0.8 too, but that range was 0.5 to 1.6, and it predicted the changes between one laboratory's films no better than assuming none. In–Zn and In–Ga–Zn oxides read 0.45 to 0.75, and no oxide of Hf or Zr could be checked. Other temperatures are nearly unchecked, and the cold values can be much lower still, as Si₃N₄'s was at 100 K.", "at_300_k_w_per_m_k": 1.58, "along_x_y_and_z_at_300_k_w_per_m_k": [1.64, 1.42, 1.68], "by_temperature_w_per_m_k": {"100 K": 0.562, "150 K": 0.923, "200 K": 1.21, "250 K": 1.42, "300 K": 1.58, "400 K": 1.78, "500 K": 1.9, "600 K": 1.97}}, "dielectric_response": {"method": "Perturbation theory in r²SCAN+rVV10 by our DFT code, on a shifted 2×2×2 mesh, with the ions' part from the harmonic modes at Γ. One soft mode can dominate that part in a cell.", "known_error": "These weren't themselves checked against measurements. In 356 oxide cells both constants were a median 2% above those of a method in VASP, whose static constant erred by about 25% against measured oxides. That one was 1.6 to 1.8 times too high for five of nine films with much La or Zr, and only 0.4 to 0.6 of the four highest measured constants, those of Nb₂O₅, SrTa₂O₆, LaLuO₃ and a bismuth borate.", "electronic_dielectric_constant": 2.83, "static_dielectric_constant": 8.46, "mean_born_charges_e": {"Al": 2.81, "O": -1.84, "Si": 3.18}}, "run_times": ["r²SCAN+rVV10 relaxation, perturbation theory with a field and Allen–Feldman sums in our DFT code (99 atoms): 356 s on 16 vCPUs (AMD EPYC)."]}